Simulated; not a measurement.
{"formula": "TiV3N4", "space_group": "Pm-3m", "property": "dilute substitutional solute", "of": {"solute": "Co"}, "method": {"name": "r²SCAN supercell, relaxed in a fixed cell and corrected for its strain", "program": "dft", "known_error": "In pure non-magnetic metals, plain r²SCAN missed 22 measured heats of solution by 0.13 eV on average and up to 0.5, 32 changes of volume by 0.6 Å³ and up to 3.8, with transition metals' the worst, and 18 bindings with a vacancy by 0.07 eV and up to 0.2, and all three heats at saturation were 0.3 to 0.7 eV too high; no compound was checked; no magnet was checked in this functional."}, "notes": ["One atom of Co took the place of one of V or Ti or N in an antiferromagnetic supercell of 96 atoms that repeats every 10.2 Å, and the atoms were relaxed in the fixed cell. Each of four unlike sites was calculated.", "No site between the atoms was calculated. Each relaxation kept its starting symmetry, so a lower form with less would have been missed. Zero-point motion and the entropy of vibrations are left out.", "An element's sites are numbered in the order in which the structure lists them.", "The remaining notes are on the crystal's structure and ground state.", "r²SCAN can give a metal moments that are too large, or that the real one lacks, and can choose the wrong order."], "caution": "The crystal's structure or ground state is in some doubt; see the notes after the results.", "values": {"replaces": "V", "heat_of_solution_from_its_element_eV": 1.0, "chemical_potential_of_the_replaced_atom_for_that_heat_from_its_element_eV": -1.68, "heat_of_solution_at_saturation_eV": 1.0, "change_of_volume_Å3_per_solute_atom": -1.1, "solute_moment_μB": 2.1}, "structure": {"cell": {"a": 4.18}, "sites": [["Ti", "1a", 0, 0, 0], ["V", "3c", 0, 0.5, 0.5], ["N", "1b", 0.5, 0.5, 0.5], ["N", "3d", 0.5, 0, 0]], "relaxed_in": "r²SCAN", "starting_structure": "an ordered model of a disordered alloy, made by putting other elements into a structure from the Materials Project or the Crystallography Open Database and relaxing it with the learned potential PET-OMat"}, "ground_state": {"method": "r²SCAN", "program": "dft", "energy_above_hull_meV_per_atom": 70, "magnetic_order": "antiferromagnetic"}, "notes_on_the_results": {"notes": ["Its heat of solution on V is 1.00 eV, counted from ferromagnetic fcc Co (space group Fm-3m, lower in r²SCAN than its usual form). That is for the growth of the host that favours the solute most, with a chemical potential, counted from the element at 0 K, of −1.68 eV for V, in equilibrium with N₂ gas at 1000 K and 1 bar and solid TiN from the Materials Project. It would be 1.72 eV on Ti, 3.18 eV on N1 and 3.77 eV on N2, in the growth that favours each. So those differences aren't site preferences. In a growth in which the host is poorest in V, the Co prefers the site of V to that of Ti by 0.72 eV. In a growth in which the host is poorest in Ti, the Co prefers the site of V to that of Ti by 0.72 eV. In a growth in which the host is poorest in N, the Co prefers the site of V to that of Ti by 0.72 eV. None of the compounds of Co that were calculated would form first in that growth, so the heat at saturation is the same. The higher that is, the less dissolves. The host lies 70 meV per atom above its competing phases, which set the chemical potentials. Its own atoms' are on average that much higher, and one element's may be several times that, which would shift the heats. r²SCAN puts the magnetic metal Co too low in energy beside many of its compounds, so a heat that is counted from it may be some tenths of an eV too high, above all where the solute loses its moment.", "Relaxing moves the nearest atoms: 6 N by 0.05 Å outwards on average. By the cell's stress and the host's bulk modulus, each atom of Co would shrink the crystal by 1.1 Å³, or 12% of a mean atom's volume. The Co has a moment of 2.13 μB. A real solute's may fluctuate or be screened, which this calculation can't show, and its size and heat depend on it. The cell has a net moment of 4.15 μB, along the solute's.", "With the Co on N2, a check fails. The crystal itself has a lower form, into which the defect lets it relax. With the atom put back, the supercell of 96 atoms relaxes to 2 meV per atom under the crystal, or 0.20 eV in all. There V has moved furthest, by 0.10 Å, and to within 0.1 Å the space group is P-1. In a metal, so small a gain may come from the sampling of k-points. That bears on no value, but does on any figure above for that site or pair.", "The remaining notes are on the crystal's structure and ground state.", "In its magnetic order, a distortion strains the crystal by up to 0.5%, which is averaged out in the structure that is given."]}, "run_times": {"this_property": ["Choice of a supercell: 2 s on 16 vCPUs (AMD EPYC).", "r²SCAN single point, 15 runs (spin-polarised): from 46 s (16 atoms, 1,080 k-points) to 11 min (96 atoms, 180 k-points) on 16 vCPUs (AMD EPYC), summing to 69 min.", "r²SCAN single point, 4 runs (96 atoms, 180 k-points, spin-polarised): 9.6 to 11 min each on 32 vCPUs (AMD EPYC), summing to 42 min.", "r²SCAN relaxation in a fixed cell, 8 runs (96 atoms, 3×3×3 k-mesh, spin-polarised): from 5.7 min (10 steps) to 17 min (15 steps) on 16 vCPUs (AMD EPYC), summing to 84 min.", "Together these used 63 vCPU-hours.", "Its runs, timed or not, include those on the perfect crystal, but not any shared ones behind its elements' energies and its competing phases."]}}